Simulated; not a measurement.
{"formula": "La2CuIrO6", "space_group": "C2/m", "property": "band gap", "method": {"name": "HSE06, without phonons or spin–orbit coupling", "program": "The DFT code (and the DFT code for the ground state's spin–orbit coupling)", "known_error": "In our tests on 44 magnetic insulators of 3d metals, HSE06 missed the measured gap, mostly an edge of absorption, by 0.7 eV on average, and was usually too wide."}, "notes": ["Whether the gap is direct is judged in the zone of the magnetic cell, which is twice as large as the crystal's primitive cell and folds its bands.", "Spin–orbit coupling, which is left out, may change this gap.", "An atomic sphere holds only a third to three quarters of a 4d or 5d ion's spin.", "The remaining notes are on the crystal's structure and ground state.", "r²SCAN binds monovalent Cu in oxides too weakly against divalent Cu and the metal, by about 0.1 eV for each Cu atom in our test against measurement. So it makes Cu₂O unstable against CuO and Cu, though the real one is stable.", "The magnetic orders were compared without spin–orbit coupling, which is strong on Ir, and can change which is lowest.", "r²SCAN can choose the wrong magnetic order, or give one to a crystal that really has none."], "caution": "Some of these results are doubtful; see the notes after them.", "values": {"band_gap_eV": 1.59, "gap_type": "indirect, but nearly direct", "least_direct_gap_eV": 1.6, "band_gap_with_spin_orbit_eV": null, "sizes_of_the_largest_moments_within_atomic_spheres_μB": {"Cu": 0.74, "Ir": 0.54, "O": 0.12}}, "measured": ["Measured on La2CuIrO6 (triclinic double perovskite, P-1): ordered moment 0.69 μB (for Cu, 1.6 K, neutron powder diffraction).", "Measured on La2CuIrO6 (triclinic double perovskite, P-1): ordered moment 0.45 μB (for Ir, 1.6 K, neutron powder diffraction)."], "structure": {"cell": {"a": 10.28, "b": 5.374, "c": 5.461, "beta": 123.17}, "sites": [["La", "4i", 0.2536, 0, 0.7417], ["Cu", "2a", 0, 0, 0], ["Ir", "2d", 0, 0.5, 0.5], ["O", "4i", 0.2656, 0, 0.1805], ["O", "8j", 0.0579, 0.248, 0.3101]], "relaxed_in": "r²SCAN", "starting_structure": "a calculated one from the Alexandria database"}, "ground_state": {"method": "r²SCAN", "program": "The DFT code, and the DFT code for spin–orbit coupling, in r²SCAN's locally collinear form", "energy_above_hull_meV_per_atom": 36, "band_gap_eV": 0.22, "band_gap_with_spin_orbit_eV": 0.3, "magnetic_order": "antiferromagnetic", "kind_of_order_is_decided_in_this_method": false}, "notes_on_the_results": {"notes": ["HSE06 can hold up moments and open a false gap in a compound of a 4d or 5d metal that is really a metal, as many ruthenates and molybdates are.", "HSE06 with spin–orbit coupling isn't set up here for magnets. The change that the coupling makes in r²SCAN would leave a gap of 1.64 eV, but what it does to this partly filled shell there needn't hold in HSE06.", "The remaining notes are on the crystal's structure and ground state.", "Another structure of this formula, one built by analogy with a form of La₂CuSnO₆, in space group P2_1/m, lies 20 meV per atom below the crystal.", "The magnetic order is undecided, since the lowest states are too close to rank with confidence.", "The gap depends on the order: in r²SCAN and on the same k-points, another state, with a net moment of 2.0 μB per formula unit, has no gap.", "The two runs' gaps are 0.30 eV with the coupling and 0.25 eV without it. The gap with the coupling is given as it stands, so its difference from the ground state's own gap includes the change of PAW data. The spins' common axis was held where it started, and another may be lower in energy.", "With spin–orbit coupling, Ir's spin density can point many ways within each atom, and r²SCAN has no unique form for that. The run with it takes the locally collinear form, which follows the spin's direction at each point. The gap and Ir's spin can depend strongly on that choice, and on the code. The projected form, which is the DFT code's default and takes only the spin along one axis, tends to give narrower gaps, and the multicollinear form wider ones. None is known to be the most accurate."]}, "run_times": {"this_property": ["HSE06 single point with band energies, 2 runs (20 atoms, 32 k-points, bands at 5 k-points, spin-polarised): 40 to 48 s each on 16 vCPUs."]}}